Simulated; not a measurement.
{"formula": "CdGaPS", "space_group": "R3m", "property": "point defect", "of": {"defect": "S on P's site"}, "method": {"name": "r²SCAN supercell at one k-point, searched from several starting structures in PBEsol, corrected for its size, and set against HSE06's band edges", "program": "VASP 6.6.1, with our DFT code for the band edges and the permittivity, and pydefect 0.10.1 for the correction"}, "notes": ["Charges from +1 to −1 were calculated, in a supercell of 48 atoms whose images lie 10.6 Å apart. There, at one mean-value k-point, away from Γ, VASP relaxed twelve defect structures with PBEsol, and then, with r²SCAN, the best at each charge that the defect held. A relaxation stops, often at its first step in the second functional, once it is predicted to gain under 4 meV more in the first or 8 meV in the second, and that gain is counted. One that runs out of steps may have up to 50 meV left. The size correction (after Kumagai and Oba) uses a static permittivity of 10.5 to 10.6 by axis.", "Only the nearest neighbours are listed, so longer bonds may be left out.", "The remaining notes are on the crystal's structure and ground state.", "The gap in r²SCAN is typically 20 to 30% too narrow, by our tests."], "caution": "Some of these results are doubtful; see the notes after them.", "values": {"host_band_gap_eV": 2.13, "stable_charges": [1, 0], "transition_levels": [{"charges": "+1/0", "above_valence_band_eV": 2.11, "below_conduction_band_eV": 0.02, "kind": "shallow donor"}], "formation_energy_with_fermi_level_at_valence_band_top_eV": {"+1": -0.96, "0": 1.15}, "formation_energy_with_fermi_level_in_mid_gap_eV": 0.1, "growth_for_these_energies": {"favours_the_defect": "most", "chemical_potentials_from_elements_at_0_K_eV": {"S": -1.19, "P": -0.69}, "in_equilibrium_with": ["the phases into which the crystal would decompose, in its place", "solid GaP from the Materials Project", "solid GaS from the Materials Project"]}, "opposite_growth": {"chemical_potentials_from_elements_at_0_K_eV": {"S": -1.55, "P": -0.27}, "in_equilibrium_with": ["the phases into which the crystal would decompose, in its place", "solid CdS from the Materials Project", "solid CdP₂ from the Materials Project", "solid Cd₃P₂ from the Materials Project"], "adds_to_formation_energy_eV": 0.78}}, "structure": {"cell": {"a": 3.949, "c": 19.997}, "sites": [["Cd", "3a", 0, 0, 0], ["Ga", "3a", 0, 0, 0.4949], ["P", "3a", 0, 0, 0.1261], ["S", "3a", 0, 0, 0.6112]], "relaxed_in": "r²SCAN", "starting_structure": "a calculated one, made by putting other elements into a structure from the Materials Project or the Crystallography Open Database and relaxing it with the learned potential PET-OMat"}, "ground_state": {"method": "r²SCAN", "program": "our DFT code", "energy_above_hull_meV_per_atom": 39, "magnetic_order": "none"}, "notes_on_the_results": {"notes": ["Aligned by the mean electrostatic potential, HSE06's valence-band top lies 0.29 eV below r²SCAN's, and its conduction-band bottom 0.17 eV above r²SCAN's, whose gap is 1.67 eV with the supercell's settings. Unless it is said below, a deep level stays put while those edges move, so its depth changes by that edge's shift.", "The level (+1/0) is shallow: no deeper state of its electron was found by a search that began in PBEsol, and a hydrogen-like model with a calculated band mass of 0.14 free-electron masses binds it by roughly 0.017 eV.", "At a charge of +1, it has 3 Ga at 2.47 Å and 1 Cd at 2.62 Å, where P had 3 Ga at 2.39 Å and 1 Cd at 2.52 Å.", "These energies put the crystal 39 meV per atom above its competing phases of other formulas, so it is taken as level with them, which narrows the chemical potentials' range or fixes them.", "With the Fermi level at the valence-band top, the formation energy is 4.16 eV at a charge of −1. By these runs that charge is never stable, and in a larger cell the defect may not keep it.", "With the Fermi level less than 0.96 eV above the valence-band top its energy is below zero, so it would form until it had pushed the Fermi level back."], "on_the_method": {"known_error": "This sort of defect wasn't checked systematically, but donors' levels deeper than 0.1 eV were 0.4 eV from measured ones on average, and anion vacancies' 0.6 eV; formation energies were 0.5 eV off for Schottky and Frenkel pairs, nearly all in halides, and a like calculation of neutral oxygen vacancies was 0.8 eV off."}}, "run_times": {"this_property": ["Our DFT code, r²SCAN single point (4 atoms, 108 k-points): 5 s on 4 vCPUs (AMD EPYC).", "Our DFT code, HSE06 single point (4 atoms, 108 k-points): 11 s on 16 vCPUs (AMD EPYC).", "Our DFT code, r²SCAN single point with band energies (4 atoms, 256 k-points, bands at 4 k-points): 8 s on 4 vCPUs (AMD EPYC).", "Our DFT code, r²SCAN DFPT Γ-point phonons, permittivity and Born charges with their ground state (4 atoms, 196 k-points, 784-point k-mesh for the density and further k-points of its own for the field's response): 95 s on 4 vCPUs (AMD EPYC).", "pydefect, finite-size charge corrections, 11 runs: 2 to 3 s each on 4 vCPUs, summing to 29 s.", "Its runs, timed or not, include those on the perfect crystal, and any on an element, but not those behind its hull of competing phases."]}}